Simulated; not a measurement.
{"formula": "BaAuSi", "space_group": "P-6m2", "property": "orbital make-up of the electronic states", "method": {"name": "r²SCAN, with Löwdin's projections of the states", "program": "our DFT code", "known_error": "In our tests on 61 crystals, our DFT code and VASP agreed within 0.05 eV on a centre and 1 point on a share nine times in ten, but another choice of orbitals often changes a share by 10 to 60% of itself, and typically moves a centre by 0.1 eV, or by 0.3 for an early metal's d and 0.7 for a metal's p."}, "notes": ["Our DFT code projects the states on free atoms' orbitals, made orthogonal by Löwdin's method, and our own script averages over energy, so counts and shares are approximate.", "A shell's centre is the mean energy of the middle 80% of its filled states, over all its element's atoms, and its marks are the means around their 10% and 90% points. Its count includes its share of the bonds, so a formally empty shell has one too.", "Energies are from the Fermi level, and states are counted down to −12 eV, or −17 for Ba 5p and Si 3p. A shell may have gaps between its marks, so its centre is a mean and needn't be a level. Weight in a distant band can pull a mark far out, and the centre too.", "Densities of states are of both spins, and are converged to about 5%, except beside narrow peaks and in dips. Those at the Fermi level are averaged over about 0.1 eV, so beside a steep edge they take in its tail.", "The rest of the states lies in shells that aren't named, such as most elements' outer s, or in no orbital, as between the atoms. Most metals' empty p shells aren't projected on, so their neighbours' counts and shares take in part of that weight.", "The empty d shell of Ba is projected on for the shares, and not for the counts.", "The d shell of Ba is wide enough to take in part of the neighbours' states, so its weight at the Fermi level can be too high.", "These states are calculated without spin–orbit coupling, which would split Au 5d and Ba 5p."], "caution": "The crystal's structure or ground state is in some doubt; see the notes after the results.", "values": {"filled_shells": {"Ba 5p": {"electrons_per_atom": 6.0, "centre_eV": -13.41, "lower_mark_eV": -13.7, "upper_mark_eV": -13.0}, "Au 5d": {"electrons_per_atom": 9.6, "centre_eV": -4.85, "lower_mark_eV": -5.9, "upper_mark_eV": -3.8}, "Si 3p": {"electrons_per_atom": 3.6, "centre_eV": -2.0, "lower_mark_eV": -5.6, "upper_mark_eV": -0.2}}, "states_at_the_fermi_level_per_eV_per_atom": 0.64, "mean_states_per_eV_per_atom_in_ranges_from_the_fermi_level": {"−1.5 to 0 eV": 0.67, "−0.3 to 0 eV": 1.11, "0 to 0.3 eV": 0.39, "0 to 1.5 eV": 0.45}, "shares_at_the_fermi_level_percent": {"Si 3p": 56, "Ba 5d": 25, "Au 5d": 10, "the rest": 9}, "states_at_the_fermi_level_per_eV_per_atom_of_its_element": {"Ba 5d": 0.49, "Au 5d": 0.19, "Si 3p": 1.08}}, "structure": {"cell": {"a": 4.332, "c": 5.023}, "sites": [["Ba", "1a", 0, 0, 0], ["Au", "1d", "1/3", "2/3", 0.5], ["Si", "1f", "2/3", "1/3", 0.5]], "relaxed_in": "r²SCAN", "starting_structure": "a calculated one from the Materials Project"}, "ground_state": {"method": "r²SCAN", "program": "our DFT code", "energy_above_hull_meV_per_atom": 48, "magnetic_order": "none"}, "notes_on_the_results": {"notes": ["Within 1.5 eV of the Fermi level the density of states, per eV and atom and averaged over about 0.1 eV, is highest (1.22) at −0.20 eV. It stays above half of that from −0.97 to +0.03 eV. Within 1.5 eV of the Fermi level it is lowest (0.19) at +0.60 eV.", "The remaining notes are on the crystal's structure and ground state.", "Another structure of this formula, one from Alexandria in space group P2_13, lies 35 meV per atom below the crystal."]}, "run_times": {"this_property": ["Our DFT code, r²SCAN single point with density of states, 2 runs (3 atoms, 700 k-points, 4,212-point k-mesh for the density of states): 33 to 47 s each on 4 vCPUs (Intel Xeon).", "Of these, the runs added for the analysis of the shells (methods run: r²SCAN) used 2.2 vCPU-minutes.", "Of these, the runs added for the analysis of the Fermi level (methods run: r²SCAN) used 3.1 vCPU-minutes.", "A calculation may also rest on runs that weren't added for it."]}}